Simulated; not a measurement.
{"material": "amorphous Zr₀.₉Zn₀.₁O₁.₉ on GaN", "family": "amorphous insulators on GaN and silicon carbide", "design": {"channel": "GaN", "host": "Zr", "guest": "Zn", "share": 0.1, "nitrogen": 0}, "what": "one periodic stack of amorphous Zr₀.₉Zn₀.₁O₁.₉ and GaN(0001), with two interfaces", "formula": "Ga120Zn4Zr33H18N120O79", "method": "Quenched from the melt with the learned potential PET-MAD, and partly relaxed in r²SCAN with the channel's inner planes held. The barriers use this stack's line-up, HSE06 edges for the channel, and dielectric-dependent PBE0 edges for the vibrating glass. The channel is two mirrored halves, whose backs are capped with hydrogen and face each other across a gap.", "check_against_measurements": {"summary": "Barriers for holes were compared with 18 photoemission values from three groups, mostly of simple oxides on GaN. A change of insulator within one group's values was 0.63 eV off, against 1.03 eV for predicting no change, but among the metal oxides alone it was hardly better than predicting no change. Barriers for electrons failed the same check (1.6 eV off, no better than no change), and oxynitrides, the interface's own dipole and the other properties are unchecked.", "properties": {"barrier for holes": {"bar": "missed, with an error in a change of 0.63 eV, where 0.5 was allowed and predicting no change gives 1.03", "least_change_taken_as_resolved": "0.65 eV"}}, "failed": {"barrier for electrons": "an error in a change of 1.63 eV, against a bar of 0.50 and 1.60 for predicting no change"}}, "known_limit": "Against 12 measured cases on GaN and SiC, ten of this method's conduction edges were within about 0.8 eV, as often high as low. MgO's was about 3 eV too low, and that of an oxide of Al and Ti 1.5 eV too high. So a change in the barrier for electrons between insulators was no better than predicting none.", "caveats": ["By our own rule, a cell is partly crystallised if its cations' strongest Bragg peak is over half a perfect crystal's. Glassy ones have 0.15 to 0.4 of it, and some lie between.", "The hybrid's gaps of these glasses can miss those of real films by about 2 eV either way. Silica's is 9.9 eV against a measured 8.9 (Afanas'ev and Stesmans, 2000), and MgO's barriers on GaN are 2.3 eV for holes and 0.1 for electrons, against a measured 1.2 and 2.8 (Supardan and colleagues, 2019)."], "against_photoemission": "This very pair wasn't compared. In the check's ZrO₂ on GaN, the insulator's conduction edge over the channel's valence edge is 0.32 eV below one group's measured value, and the barrier for holes is 0.75 eV above one group's measured value. This design may miss by another amount.", "quench_ps": 13.8, "partly_crystallised": false, "strongest_bragg_peak_of_the_cations": 0.288, "barriers_ev": {"electrons": 1.346, "holes": 1.038}, "r2scan_gap_at_one_k_point_ev": 2.421, "largest_force_left_ev_angstrom": 0.106, "structure_from_learned_potential": {"lattice_angstrom": [[9.567, 5.524, 0.0], [-9.567, 5.524, 0.0], [0.0, 0.0, 44.675]], "sites_fractional": [["Ga", 0.0005, 0.4992, 0.6271], ["Ga", 0.1635, 0.8297, 0.6274], ["Ga", 0.998, 0.0022, 0.6283], ["Ga", 0.1691, 0.3362, 0.6296], ["Ga", 0.3333, 0.6688, 0.6282], ["Ga", 0.3321, 0.166, 0.627], ["Ga", 0.5006, 0.4995, 0.6276], ["Ga", 0.6633, 0.837, 0.628], ["Ga", 0.4951, 0.0008, 0.6281], ["Ga", 0.6676, 0.3333, 0.6268], ["Ga", 0.8324, 0.6685, 0.6287], ["Ga", 0.8348, 0.1707, 0.6291], ["N", 0.1664, 0.6655, 0.6132], ["N", 0.329, 0.9985, 0.6131], ["N", 0.1657, 0.1682, 0.6144], ["N", 0.3339, 0.5015, 0.6142], ["N", 0.498, 0.8353, 0.6137], ["N", 0.4999, 0.3326, 0.6133], ["N", 0.6649, 0.6691, 0.6141], ["N", 0.8316, 0.0023, 0.614], ["N", 0.6656, 0.1651, 0.614], ["N", 0.8338, 0.5026, 0.6139], ["N", 0.999, 0.8356, 0.6141], ["N", 0.0028, 0.3342, 0.6135], ["Ga", 0.167, 0.6665, 0.5698], ["Ga", 0.3328, 0.9996, 0.5697], ["Ga", 0.1663, 0.167, 0.5703], ["Ga", 0.3331, 0.4999, 0.5703], ["Ga", 0.4997, 0.8334, 0.57], ["Ga", 0.5, 0.3333, 0.5697], ["Ga", 0.6664, 0.667, 0.5702], ["Ga", 0.8331, 0.0005, 0.5703], ["Ga", 0.6667, 0.166, 0.5702], ["Ga", 0.8336, 0.5008, 0.57], ["Ga", 0.9999, 0.8338, 0.5702], ["Ga", 0.0007, 0.3332, 0.5701], ["N", 0.0, 0.5, 0.5556], ["N", 0.1667, 0.8333, 0.5556], ["N", 0.0, 0.0, 0.5556], ["N", 0.1667, 0.3333, 0.5556], ["N", 0.3333, 0.6667, 0.5556], ["N", 0.3333, 0.1667, 0.5556], ["N", 0.5, 0.5, 0.5556], ["N", 0.6667, 0.8333, 0.5556], ["N", 0.5, 0.0, 0.5556], ["N", 0.6667, 0.3333, 0.5556], ["N", 0.8333, 0.6667, 0.5556], ["N", 0.8333, 0.1667, 0.5556], ["Ga", 0.0, 0.5, 0.5118], ["Ga", 0.1667, 0.8333, 0.5118], ["Ga", 0.0, 0.0, 0.5118], ["Ga", 0.1667, 0.3333, 0.5118], ["Ga", 0.3333, 0.6667, 0.5118], ["Ga", 0.3333, 0.1667, 0.5118], ["Ga", 0.5, 0.5, 0.5118], ["Ga", 0.6667, 0.8333, 0.5118], ["Ga", 0.5, 0.0, 0.5118], ["Ga", 0.6667, 0.3333, 0.5118], ["Ga", 0.8333, 0.6667, 0.5118], ["Ga", 0.8333, 0.1667, 0.5118], ["N", 0.1667, 0.6667, 0.4974], ["N", 0.3333, 1.0, 0.4974], ["N", 0.1667, 0.1667, 0.4974], ["N", 0.3333, 0.5, 0.4974], ["N", 0.5, 0.8333, 0.4974], ["N", 0.5, 0.3333, 0.4974], ["N", 0.6667, 0.6667, 0.4974], ["N", 0.8333, 1.0, 0.4974], ["N", 0.6667, 0.1667, 0.4974], ["N", 0.8333, 0.5, 0.4974], ["N", 0.0, 0.8333, 0.4974], ["N", 1.0, 0.3333, 0.4974], ["Ga", 0.1667, 0.6667, 0.4536], ["Ga", 0.3333, 1.0, 0.4536], ["Ga", 0.1667, 0.1667, 0.4536], ["Ga", 0.3333, 0.5, 0.4536], ["Ga", 0.5, 0.8333, 0.4536], ["Ga", 0.5, 0.3333, 0.4536], ["Ga", 0.6667, 0.6667, 0.4536], ["Ga", 0.8333, 1.0, 0.4536], ["Ga", 0.6667, 0.1667, 0.4536], ["Ga", 0.8333, 0.5, 0.4536], ["Ga", 0.0, 0.8333, 0.4536], ["Ga", 1.0, 0.3333, 0.4536], ["N", 0.0, 0.5, 0.4393], ["N", 0.1667, 0.8333, 0.4393], ["N", 0.0, 0.0, 0.4393], ["N", 0.1667, 0.3333, 0.4393], ["N", 0.3333, 0.6667, 0.4393], ["N", 0.3333, 0.1667, 0.4393], ["N", 0.5, 0.5, 0.4393], ["N", 0.6667, 0.8333, 0.4393], ["N", 0.5, 0.0, 0.4393], ["N", 0.6667, 0.3333, 0.4393], ["N", 0.8333, 0.6667, 0.4393], ["N", 0.8333, 0.1667, 0.4393], ["Ga", 0.0, 0.5, 0.3955], ["Ga", 0.1667, 0.8333, 0.3955], ["Ga", 0.0, 0.0, 0.3955], ["Ga", 0.1667, 0.3333, 0.3955], ["Ga", 0.3333, 0.6667, 0.3955], ["Ga", 0.3333, 0.1667, 0.3955], ["Ga", 0.5, 0.5, 0.3955], ["Ga", 0.6667, 0.8333, 0.3955], ["Ga", 0.5, 0.0, 0.3955], ["Ga", 0.6667, 0.3333, 0.3955], ["Ga", 0.8333, 0.6667, 0.3955], ["Ga", 0.8333, 0.1667, 0.3955], ["N", 0.1667, 0.6667, 0.3812], ["N", 0.3333, 1.0, 0.3812], ["N", 0.1667, 0.1667, 0.3812], ["N", 0.3333, 0.5, 0.3812], ["N", 0.5, 0.8333, 0.3812], ["N", 0.5, 0.3333, 0.3812], ["N", 0.6667, 0.6667, 0.3812], ["N", 0.8333, 1.0, 0.3812], ["N", 0.6667, 0.1667, 0.3812], ["N", 0.8333, 0.5, 0.3812], ["N", 0.0, 0.8333, 0.3812], ["N", 1.0, 0.3333, 0.3812], ["H", 0.3333, 1.0, 0.3583], ["H", 0.1667, 0.1667, 0.3583], ["H", 0.3333, 0.5, 0.3583], ["H", 0.5, 0.8333, 0.3583], ["H", 0.6667, 0.6667, 0.3583], ["H", 0.6667, 0.1667, 0.3583], ["H", 0.8333, 0.5, 0.3583], ["H", 0.0, 0.8333, 0.3583], ["H", 1.0, 0.3333, 0.3583], ["Ga", 0.0002, 0.4964, 0.0006], ["Ga", 0.1719, 0.8317, 0.9996], ["Ga", 0.0013, 0.0036, 0.9984], ["Ga", 0.1722, 0.3343, 0.0004], ["Ga", 0.336, 0.6657, 0.0011], ["Ga", 0.3324, 0.1663, 0.9989], ["Ga", 0.5007, 0.4974, 0.0002], ["Ga", 0.6689, 0.8329, 0.0004], ["Ga", 0.5015, 0.999, 0.0006], ["Ga", 0.665, 0.3329, 0.0021], ["Ga", 0.8393, 0.6667, 0.9995], ["Ga", 0.8344, 0.1648, 0.0007], ["N", 0.1674, 0.6628, 0.0148], ["N", 0.3342, 0.0011, 0.0138], ["N", 0.1675, 0.1657, 0.0143], ["N", 0.3374, 0.5002, 0.015], ["N", 0.503, 0.8323, 0.0149], ["N", 0.4977, 0.3307, 0.0147], ["N", 0.67, 0.665, 0.0136], ["N", 0.8346, 0.9991, 0.0144], ["N", 0.6683, 0.1666, 0.0147], ["N", 0.8344, 0.4996, 0.0147], ["N", 0.0039, 0.8364, 0.0127], ["N", 0.0026, 0.3311, 0.0141], ["Ga", 0.1668, 0.6662, 0.0582], ["Ga", 0.3333, 0.0005, 0.0577], ["Ga", 0.1668, 0.1663, 0.0578], ["Ga", 0.334, 0.5001, 0.0583], ["Ga", 0.5006, 0.8331, 0.0583], ["Ga", 0.4991, 0.3328, 0.0583], ["Ga", 0.6672, 0.6663, 0.0577], ["Ga", 0.8339, 0.9998, 0.0581], ["Ga", 0.6669, 0.1663, 0.0583], ["Ga", 0.8337, 0.5004, 0.0584], ["Ga", 0.0007, 0.8343, 0.0573], ["Ga", 0.0007, 0.3331, 0.058], ["N", 0.0, 0.5, 0.0725], ["N", 0.1667, 0.8333, 0.0725], ["N", 0.0, 0.0, 0.0725], ["N", 0.1667, 0.3333, 0.0725], ["N", 0.3333, 0.6667, 0.0725], ["N", 0.3333, 0.1667, 0.0725], ["N", 0.5, 0.5, 0.0725], ["N", 0.6667, 0.8333, 0.0725], ["N", 0.5, 0.0, 0.0725], ["N", 0.6667, 0.3333, 0.0725], ["N", 0.8333, 0.6667, 0.0725], ["N", 0.8333, 0.1667, 0.0725], ["Ga", 0.0, 0.5, 0.1163], ["Ga", 0.1667, 0.8333, 0.1163], ["Ga", 0.0, 0.0, 0.1163], ["Ga", 0.1667, 0.3333, 0.1163], ["Ga", 0.3333, 0.6667, 0.1163], ["Ga", 0.3333, 0.1667, 0.1163], ["Ga", 0.5, 0.5, 0.1163], ["Ga", 0.6667, 0.8333, 0.1163], ["Ga", 0.5, 0.0, 0.1163], ["Ga", 0.6667, 0.3333, 0.1163], ["Ga", 0.8333, 0.6667, 0.1163], ["Ga", 0.8333, 0.1667, 0.1163], ["N", 0.1667, 0.6667, 0.1306], ["N", 0.3333, 1.0, 0.1306], ["N", 0.1667, 0.1667, 0.1306], ["N", 0.3333, 0.5, 0.1306], ["N", 0.5, 0.8333, 0.1306], ["N", 0.5, 0.3333, 0.1306], ["N", 0.6667, 0.6667, 0.1306], ["N", 0.8333, 1.0, 0.1306], ["N", 0.6667, 0.1667, 0.1306], ["N", 0.8333, 0.5, 0.1306], ["N", 0.0, 0.8333, 0.1306], ["N", 1.0, 0.3333, 0.1306], ["Ga", 0.1667, 0.6667, 0.1744], ["Ga", 0.3333, 1.0, 0.1744], ["Ga", 0.1667, 0.1667, 0.1744], ["Ga", 0.3333, 0.5, 0.1744], ["Ga", 0.5, 0.8333, 0.1744], ["Ga", 0.5, 0.3333, 0.1744], ["Ga", 0.6667, 0.6667, 0.1744], ["Ga", 0.8333, 1.0, 0.1744], ["Ga", 0.6667, 0.1667, 0.1744], ["Ga", 0.8333, 0.5, 0.1744], ["Ga", 0.0, 0.8333, 0.1744], ["Ga", 1.0, 0.3333, 0.1744], ["N", 0.0, 0.5, 0.1887], ["N", 0.1667, 0.8333, 0.1887], ["N", 0.0, 0.0, 0.1887], ["N", 0.1667, 0.3333, 0.1887], ["N", 0.3333, 0.6667, 0.1887], ["N", 0.3333, 0.1667, 0.1887], ["N", 0.5, 0.5, 0.1887], ["N", 0.6667, 0.8333, 0.1887], ["N", 0.5, 0.0, 0.1887], ["N", 0.6667, 0.3333, 0.1887], ["N", 0.8333, 0.6667, 0.1887], ["N", 0.8333, 0.1667, 0.1887], ["Ga", 0.0, 0.5, 0.2325], ["Ga", 0.1667, 0.8333, 0.2325], ["Ga", 0.0, 0.0, 0.2325], ["Ga", 0.1667, 0.3333, 0.2325], ["Ga", 0.3333, 0.6667, 0.2325], ["Ga", 0.3333, 0.1667, 0.2325], ["Ga", 0.5, 0.5, 0.2325], ["Ga", 0.6667, 0.8333, 0.2325], ["Ga", 0.5, 0.0, 0.2325], ["Ga", 0.6667, 0.3333, 0.2325], ["Ga", 0.8333, 0.6667, 0.2325], ["Ga", 0.8333, 0.1667, 0.2325], ["N", 0.1667, 0.6667, 0.2469], ["N", 0.3333, 1.0, 0.2469], ["N", 0.1667, 0.1667, 0.2469], ["N", 0.3333, 0.5, 0.2469], ["N", 0.5, 0.8333, 0.2469], ["N", 0.5, 0.3333, 0.2469], ["N", 0.6667, 0.6667, 0.2469], ["N", 0.8333, 1.0, 0.2469], ["N", 0.6667, 0.1667, 0.2469], ["N", 0.8333, 0.5, 0.2469], ["N", 0.0, 0.8333, 0.2469], ["N", 1.0, 0.3333, 0.2469], ["H", 0.3333, 1.0, 0.2697], ["H", 0.1667, 0.1667, 0.2697], ["H", 0.3333, 0.5, 0.2697], ["H", 0.5, 0.8333, 0.2697], ["H", 0.6667, 0.6667, 0.2697], ["H", 0.6667, 0.1667, 0.2697], ["H", 0.8333, 0.5, 0.2697], ["H", 0.0, 0.8333, 0.2697], ["H", 1.0, 0.3333, 0.2697], ["O", 0.5114, 0.7042, 0.7187], ["O", 0.7716, 0.8133, 0.9046], ["Zr", 0.8135, 0.8352, 0.6918], ["O", 0.6198, 0.9439, 0.9103], ["Zr", 0.6847, 0.6566, 0.9358], ["O", 0.2063, 0.3184, 0.7978], ["O", 0.8692, 0.6486, 0.8612], ["Zr", 0.8125, 0.6699, 0.8143], ["O", 0.9506, 0.5567, 0.7209], ["O", 0.6064, 0.921, 0.8485], ["Zr", 0.4254, 0.8383, 0.9295], ["O", 0.4036, 0.1463, 0.7235], ["O", 0.115, 0.5237, 0.8018], ["O", 0.1961, 0.5194, 0.718], ["Zr", 0.5347, 0.2254, 0.8192], ["O", 0.8446, 0.2863, 0.7759], ["O", 0.5482, 0.3625, 0.8527], ["O", 0.6201, 0.898, 0.7683], ["O", 0.2062, 0.3505, 0.9597], ["Zn", 0.7945, 0.5754, 0.7366], ["Zr", 0.7787, 0.1031, 0.7562], ["O", 0.1557, 0.8266, 0.8523], ["O", 0.8815, 0.4786, 0.9075], ["O", 0.3086, 0.8755, 0.7936], ["Zr", 0.9994, 0.9585, 0.7528], ["O", 0.6155, 0.2487, 0.9051], ["Zr", 0.9254, 0.8445, 0.8758], ["O", 0.6926, 0.8316, 0.9588], ["O", 0.6759, 0.3736, 0.7249], ["Zr", 0.3534, 0.5202, 0.6973], ["O", 0.4628, 0.6674, 0.9039], ["O", 0.97, 0.4785, 0.9594], ["O", 0.3124, 0.1474, 0.8319], ["O", 0.9231, 0.2111, 0.8296], ["Zr", 0.3082, 0.2908, 0.7616], ["O", 0.6494, 0.3241, 0.9603], ["Zr", 0.9865, 0.2785, 0.8738], ["O", 0.4934, 0.9773, 0.9605], ["O", 0.3349, 0.6672, 0.67], ["Zr", 0.5976, 0.0676, 0.8767], ["O", 0.0919, 0.9115, 0.72], ["O", 0.4136, 0.3979, 0.7225], ["O", 0.9143, 0.2636, 0.7235], ["Zr", 0.5258, 0.71, 0.8585], ["O", 0.2882, 0.144, 0.8979], ["Zn", 0.5579, 0.1932, 0.7509], ["O", 0.8122, 0.1813, 0.9004], ["O", 0.6787, 0.6052, 0.781], ["Zr", 0.9197, 0.3887, 0.8128], ["O", 0.7942, 0.7497, 0.7343], ["Zr", 0.0389, 0.6637, 0.9317], ["Zr", 0.5158, 0.8894, 0.7004], ["Zr", 0.2863, 0.5125, 0.9265], ["O", 0.9778, 0.0109, 0.6702], ["O", 0.9856, 0.805, 0.7901], ["O", 0.4662, 0.9848, 0.669], ["Zr", 0.5022, 0.3178, 0.6939], ["O", 0.1769, 0.7975, 0.9597], ["O", 0.7153, 0.2559, 0.8495], ["Zn", 0.2384, 0.9554, 0.8866], ["O", 0.5916, 0.1087, 0.7871], ["O", 0.5196, 0.4955, 0.9582], ["Zr", 0.5732, 0.6932, 0.7627], ["O", 0.8493, 0.6655, 0.9568], ["O", 0.8246, 0.1618, 0.9587], ["O", 0.4024, 0.9513, 0.897], ["O", 0.1625, 0.0715, 0.7824], ["O", 0.0492, 0.8267, 0.9067], ["Zr", 0.1861, 0.9307, 0.8139], ["O", 0.3828, 0.5145, 0.7684], ["Zr", 0.0505, 0.1372, 0.8152], ["O", 0.982, 0.0687, 0.9001], ["O", 0.3401, 0.1571, 0.6687], ["O", 0.3507, 0.6601, 0.9597], ["O", 0.4669, 0.0403, 0.8395], ["O", 0.8676, 0.0044, 0.7233], ["O", 0.1588, 0.8099, 0.6686], ["O", 0.0031, 0.0433, 0.9574], ["Zr", 0.1593, 0.1852, 0.929], ["O", 0.2026, 0.651, 0.9105], ["Zn", 0.1671, 0.6584, 0.8637], ["O", 0.4883, 0.4746, 0.6688], ["Zr", 0.2704, 0.9796, 0.6973], ["O", 0.8607, 0.206, 0.6696], ["O", 0.3175, 0.8348, 0.7164], ["Zr", 0.8128, 0.0047, 0.9286], ["O", 0.1805, 0.338, 0.6718], ["Zr", 0.1386, 0.6452, 0.6995], ["O", 0.6301, 0.0688, 0.7229], ["O", 0.3968, 0.497, 0.8459], ["Zr", 0.2966, 0.5335, 0.809], ["Zr", 0.0138, 0.188, 0.6977], ["O", 0.1075, 0.3472, 0.9103], ["O", 0.6451, 0.5018, 0.9061], ["Zr", 0.341, 0.2992, 0.8628], ["Zr", 0.8363, 0.3591, 0.6974], ["O", 0.4674, 0.2732, 0.7802], ["O", 0.1424, 0.2502, 0.8561], ["O", 0.7173, 0.7418, 0.8427], ["O", 0.6702, 0.3311, 0.6685], ["O", 0.009, 0.4594, 0.8586], ["O", 0.9989, 0.4964, 0.6687], ["O", 0.0146, 0.9639, 0.8391], ["O", 0.907, 0.046, 0.7811], ["O", 0.3563, 0.3782, 0.9093], ["Zr", 0.798, 0.3113, 0.9352], ["Zr", 0.4959, 0.9097, 0.8071], ["O", 0.66, 0.8562, 0.6705], ["O", 0.1348, 0.1805, 0.733], ["O", 0.3282, 0.1847, 0.9569], ["O", 0.7896, 0.4734, 0.818], ["Zr", 0.4948, 0.3143, 0.9293], ["Zr", 0.7485, 0.4408, 0.8714], ["O", 0.8236, 0.6914, 0.6691], ["O", 0.4942, 0.7137, 0.8045], ["O", 0.3383, 0.6972, 0.8438]]}, "structure_after_r2scan": {"lattice_angstrom": [[9.567, 5.524, 0.0], [-9.567, 5.524, 0.0], [0.0, 0.0, 44.675]], "sites_fractional": [["Ga", 0.0007, 0.4998, 0.6273], ["Ga", 0.1641, 0.8302, 0.6273], ["Ga", 0.9987, 0.0032, 0.6281], ["Ga", 0.1692, 0.3365, 0.6295], ["Ga", 0.3339, 0.6692, 0.6284], ["Ga", 0.3327, 0.1662, 0.6269], ["Ga", 0.5006, 0.4998, 0.6276], ["Ga", 0.6638, 0.8372, 0.6283], ["Ga", 0.4959, 0.001, 0.6281], ["Ga", 0.6678, 0.3337, 0.6267], ["Ga", 0.8327, 0.6691, 0.6284], ["Ga", 0.8352, 0.1711, 0.6291], ["N", 0.1669, 0.6657, 0.6133], ["N", 0.3298, 0.9987, 0.6131], ["N", 0.1666, 0.1689, 0.6143], ["N", 0.334, 0.5018, 0.6142], ["N", 0.4986, 0.8354, 0.6138], ["N", 0.5004, 0.3331, 0.6132], ["N", 0.665, 0.6695, 0.6141], ["N", 0.8316, 0.0025, 0.614], ["N", 0.666, 0.1656, 0.614], ["N", 0.8343, 0.503, 0.6138], ["N", 0.9997, 0.8365, 0.614], ["N", 0.0032, 0.335, 0.6136], ["Ga", 0.167, 0.6664, 0.5699], ["Ga", 0.333, 0.9997, 0.5698], ["Ga", 0.1664, 0.1672, 0.5703], ["Ga", 0.333, 0.5, 0.5704], ["Ga", 0.4999, 0.8335, 0.5701], ["Ga", 0.5001, 0.3334, 0.5697], ["Ga", 0.6664, 0.6673, 0.5703], ["Ga", 0.833, 0.0005, 0.5703], ["Ga", 0.6668, 0.166, 0.5702], ["Ga", 0.8337, 0.5008, 0.57], ["Ga", 0.0, 0.834, 0.5702], ["Ga", 0.0008, 0.3334, 0.5702], ["N", 0.0, 0.5, 0.5556], ["N", 0.1667, 0.8333, 0.5556], ["N", 0.0, 0.0, 0.5556], ["N", 0.1667, 0.3333, 0.5556], ["N", 0.3333, 0.6667, 0.5556], ["N", 0.3333, 0.1667, 0.5556], ["N", 0.5, 0.5, 0.5556], ["N", 0.6667, 0.8333, 0.5556], ["N", 0.5, 0.0, 0.5556], ["N", 0.6667, 0.3333, 0.5556], ["N", 0.8333, 0.6667, 0.5556], ["N", 0.8333, 0.1667, 0.5556], ["Ga", 0.0, 0.5, 0.5118], ["Ga", 0.1667, 0.8333, 0.5118], ["Ga", 0.0, 0.0, 0.5118], ["Ga", 0.1667, 0.3333, 0.5118], ["Ga", 0.3333, 0.6667, 0.5118], ["Ga", 0.3333, 0.1667, 0.5118], ["Ga", 0.5, 0.5, 0.5118], ["Ga", 0.6667, 0.8333, 0.5118], ["Ga", 0.5, 0.0, 0.5118], ["Ga", 0.6667, 0.3333, 0.5118], ["Ga", 0.8333, 0.6667, 0.5118], ["Ga", 0.8333, 0.1667, 0.5118], ["N", 0.1667, 0.6667, 0.4974], ["N", 0.3333, 1.0, 0.4974], ["N", 0.1667, 0.1667, 0.4974], ["N", 0.3333, 0.5, 0.4974], ["N", 0.5, 0.8333, 0.4974], ["N", 0.5, 0.3333, 0.4974], ["N", 0.6667, 0.6667, 0.4974], ["N", 0.8333, 1.0, 0.4974], ["N", 0.6667, 0.1667, 0.4974], ["N", 0.8333, 0.5, 0.4974], ["N", 0.0, 0.8333, 0.4974], ["N", 1.0, 0.3333, 0.4974], ["Ga", 0.1667, 0.6667, 0.4536], ["Ga", 0.3333, 1.0, 0.4536], ["Ga", 0.1667, 0.1667, 0.4536], ["Ga", 0.3333, 0.5, 0.4536], ["Ga", 0.5, 0.8333, 0.4536], ["Ga", 0.5, 0.3333, 0.4536], ["Ga", 0.6667, 0.6667, 0.4536], ["Ga", 0.8333, 1.0, 0.4536], ["Ga", 0.6667, 0.1667, 0.4536], ["Ga", 0.8333, 0.5, 0.4536], ["Ga", 0.0, 0.8333, 0.4536], ["Ga", 1.0, 0.3333, 0.4536], ["N", 0.0, 0.5, 0.4393], ["N", 0.1667, 0.8333, 0.4393], ["N", 0.0, 0.0, 0.4393], ["N", 0.1667, 0.3333, 0.4393], ["N", 0.3333, 0.6667, 0.4393], ["N", 0.3333, 0.1667, 0.4393], ["N", 0.5, 0.5, 0.4393], ["N", 0.6667, 0.8333, 0.4393], ["N", 0.5, 0.0, 0.4393], ["N", 0.6667, 0.3333, 0.4393], ["N", 0.8333, 0.6667, 0.4393], ["N", 0.8333, 0.1667, 0.4393], ["Ga", 0.0, 0.5, 0.3955], ["Ga", 0.1667, 0.8333, 0.3955], ["Ga", 0.0, 0.0, 0.3955], ["Ga", 0.1667, 0.3333, 0.3955], ["Ga", 0.3333, 0.6667, 0.3955], ["Ga", 0.3333, 0.1667, 0.3955], ["Ga", 0.5, 0.5, 0.3955], ["Ga", 0.6667, 0.8333, 0.3955], ["Ga", 0.5, 0.0, 0.3955], ["Ga", 0.6667, 0.3333, 0.3955], ["Ga", 0.8333, 0.6667, 0.3955], ["Ga", 0.8333, 0.1667, 0.3955], ["N", 0.1667, 0.6667, 0.3812], ["N", 0.3333, 1.0, 0.3812], ["N", 0.1667, 0.1667, 0.3812], ["N", 0.3333, 0.5, 0.3812], ["N", 0.5, 0.8333, 0.3812], ["N", 0.5, 0.3333, 0.3812], ["N", 0.6667, 0.6667, 0.3812], ["N", 0.8333, 1.0, 0.3812], ["N", 0.6667, 0.1667, 0.3812], ["N", 0.8333, 0.5, 0.3812], ["N", 0.0, 0.8333, 0.3812], ["N", 1.0, 0.3333, 0.3812], ["H", 0.3333, 1.0, 0.3583], ["H", 0.1667, 0.1667, 0.3583], ["H", 0.3333, 0.5, 0.3583], ["H", 0.5, 0.8333, 0.3583], ["H", 0.6667, 0.6667, 0.3583], ["H", 0.6667, 0.1667, 0.3583], ["H", 0.8333, 0.5, 0.3583], ["H", 0.0, 0.8333, 0.3583], ["H", 1.0, 0.3333, 0.3583], ["Ga", 0.9985, 0.4959, 0.0005], ["Ga", 0.1699, 0.8309, 0.9993], ["Ga", 0.0004, 0.0036, 0.998], ["Ga", 0.1712, 0.334, 0.0002], ["Ga", 0.335, 0.6653, 0.001], ["Ga", 0.3309, 0.1656, 0.9988], ["Ga", 0.4997, 0.4972, 0.0002], ["Ga", 0.6681, 0.8325, 0.0003], ["Ga", 0.4996, 0.9982, 0.0006], ["Ga", 0.6641, 0.3325, 0.0022], ["Ga", 0.8372, 0.6663, 0.9988], ["Ga", 0.8329, 0.1641, 0.0008], ["N", 0.1662, 0.6625, 0.0146], ["N", 0.3324, 0.0003, 0.0138], ["N", 0.1664, 0.1654, 0.0142], ["N", 0.3365, 0.5, 0.015], ["N", 0.502, 0.832, 0.0148], ["N", 0.4967, 0.3304, 0.0147], ["N", 0.6691, 0.6648, 0.0136], ["N", 0.8339, 0.9988, 0.0144], ["N", 0.6668, 0.166, 0.0147], ["N", 0.8331, 0.4999, 0.0147], ["N", 0.0024, 0.8359, 0.0125], ["N", 0.0017, 0.3307, 0.0141], ["Ga", 0.1667, 0.6662, 0.0581], ["Ga", 0.333, 0.0004, 0.0576], ["Ga", 0.1666, 0.1662, 0.0577], ["Ga", 0.3338, 0.5, 0.0583], ["Ga", 0.5005, 0.8331, 0.0582], ["Ga", 0.4988, 0.3327, 0.0582], ["Ga", 0.6672, 0.6663, 0.0577], ["Ga", 0.8338, 0.9998, 0.058], ["Ga", 0.6666, 0.1662, 0.0583], ["Ga", 0.8335, 0.5006, 0.0582], ["Ga", 0.0005, 0.8342, 0.0571], ["Ga", 0.0006, 0.3331, 0.0579], ["N", 0.0, 0.5, 0.0725], ["N", 0.1667, 0.8333, 0.0725], ["N", 0.0, 0.0, 0.0725], ["N", 0.1667, 0.3333, 0.0725], ["N", 0.3333, 0.6667, 0.0725], ["N", 0.3333, 0.1667, 0.0725], ["N", 0.5, 0.5, 0.0725], ["N", 0.6667, 0.8333, 0.0725], ["N", 0.5, 0.0, 0.0725], ["N", 0.6667, 0.3333, 0.0725], ["N", 0.8333, 0.6667, 0.0725], ["N", 0.8333, 0.1667, 0.0725], ["Ga", 0.0, 0.5, 0.1163], ["Ga", 0.1667, 0.8333, 0.1163], ["Ga", 0.0, 0.0, 0.1163], ["Ga", 0.1667, 0.3333, 0.1163], ["Ga", 0.3333, 0.6667, 0.1163], ["Ga", 0.3333, 0.1667, 0.1163], ["Ga", 0.5, 0.5, 0.1163], ["Ga", 0.6667, 0.8333, 0.1163], ["Ga", 0.5, 0.0, 0.1163], ["Ga", 0.6667, 0.3333, 0.1163], ["Ga", 0.8333, 0.6667, 0.1163], ["Ga", 0.8333, 0.1667, 0.1163], ["N", 0.1667, 0.6667, 0.1306], ["N", 0.3333, 1.0, 0.1306], ["N", 0.1667, 0.1667, 0.1306], ["N", 0.3333, 0.5, 0.1306], ["N", 0.5, 0.8333, 0.1306], ["N", 0.5, 0.3333, 0.1306], ["N", 0.6667, 0.6667, 0.1306], ["N", 0.8333, 1.0, 0.1306], ["N", 0.6667, 0.1667, 0.1306], ["N", 0.8333, 0.5, 0.1306], ["N", 0.0, 0.8333, 0.1306], ["N", 1.0, 0.3333, 0.1306], ["Ga", 0.1667, 0.6667, 0.1744], ["Ga", 0.3333, 1.0, 0.1744], ["Ga", 0.1667, 0.1667, 0.1744], ["Ga", 0.3333, 0.5, 0.1744], ["Ga", 0.5, 0.8333, 0.1744], ["Ga", 0.5, 0.3333, 0.1744], ["Ga", 0.6667, 0.6667, 0.1744], ["Ga", 0.8333, 1.0, 0.1744], ["Ga", 0.6667, 0.1667, 0.1744], ["Ga", 0.8333, 0.5, 0.1744], ["Ga", 0.0, 0.8333, 0.1744], ["Ga", 1.0, 0.3333, 0.1744], ["N", 0.0, 0.5, 0.1887], ["N", 0.1667, 0.8333, 0.1887], ["N", 0.0, 0.0, 0.1887], ["N", 0.1667, 0.3333, 0.1887], ["N", 0.3333, 0.6667, 0.1887], ["N", 0.3333, 0.1667, 0.1887], ["N", 0.5, 0.5, 0.1887], ["N", 0.6667, 0.8333, 0.1887], ["N", 0.5, 0.0, 0.1887], ["N", 0.6667, 0.3333, 0.1887], ["N", 0.8333, 0.6667, 0.1887], ["N", 0.8333, 0.1667, 0.1887], ["Ga", 0.0, 0.5, 0.2325], ["Ga", 0.1667, 0.8333, 0.2325], ["Ga", 0.0, 0.0, 0.2325], ["Ga", 0.1667, 0.3333, 0.2325], ["Ga", 0.3333, 0.6667, 0.2325], ["Ga", 0.3333, 0.1667, 0.2325], ["Ga", 0.5, 0.5, 0.2325], ["Ga", 0.6667, 0.8333, 0.2325], ["Ga", 0.5, 0.0, 0.2325], ["Ga", 0.6667, 0.3333, 0.2325], ["Ga", 0.8333, 0.6667, 0.2325], ["Ga", 0.8333, 0.1667, 0.2325], ["N", 0.1667, 0.6667, 0.2469], ["N", 0.3333, 1.0, 0.2469], ["N", 0.1667, 0.1667, 0.2469], ["N", 0.3333, 0.5, 0.2469], ["N", 0.5, 0.8333, 0.2469], ["N", 0.5, 0.3333, 0.2469], ["N", 0.6667, 0.6667, 0.2469], ["N", 0.8333, 1.0, 0.2469], ["N", 0.6667, 0.1667, 0.2469], ["N", 0.8333, 0.5, 0.2469], ["N", 0.0, 0.8333, 0.2469], ["N", 1.0, 0.3333, 0.2469], ["H", 0.3333, 1.0, 0.2697], ["H", 0.1667, 0.1667, 0.2697], ["H", 0.3333, 0.5, 0.2697], ["H", 0.5, 0.8333, 0.2697], ["H", 0.6667, 0.6667, 0.2697], ["H", 0.6667, 0.1667, 0.2697], ["H", 0.8333, 0.5, 0.2697], ["H", 0.0, 0.8333, 0.2697], ["H", 1.0, 0.3333, 0.2697], ["O", 0.5082, 0.7044, 0.7196], ["O", 0.7627, 0.8103, 0.9035], ["Zr", 0.8194, 0.8389, 0.6917], ["O", 0.6142, 0.9408, 0.911], ["Zr", 0.6769, 0.6542, 0.9349], ["O", 0.2165, 0.3149, 0.7986], ["O", 0.8682, 0.6432, 0.8602], ["Zr", 0.8153, 0.6633, 0.8136], ["O", 0.9483, 0.5598, 0.7207], ["O", 0.6069, 0.9171, 0.8494], ["Zr", 0.4197, 0.8349, 0.9297], ["O", 0.4021, 0.1487, 0.7236], ["O", 0.1176, 0.5147, 0.8033], ["O", 0.1935, 0.5191, 0.7174], ["Zr", 0.5378, 0.2233, 0.8187], ["O", 0.8509, 0.2819, 0.7764], ["O", 0.55, 0.3584, 0.8524], ["O", 0.6259, 0.8966, 0.7693], ["O", 0.2045, 0.3477, 0.9597], ["Zn", 0.7907, 0.5743, 0.7383], ["Zr", 0.7823, 0.1008, 0.7562], ["O", 0.1592, 0.8187, 0.851], ["O", 0.8776, 0.4756, 0.9078], ["O", 0.3128, 0.869, 0.7935], ["Zr", 0.0004, 0.9567, 0.7528], ["O", 0.6128, 0.2442, 0.9055], ["Zr", 0.9157, 0.8394, 0.8745], ["O", 0.6912, 0.8305, 0.9589], ["O", 0.6754, 0.3724, 0.7247], ["Zr", 0.3528, 0.5211, 0.6974], ["O", 0.4643, 0.6618, 0.905], ["O", 0.9666, 0.4754, 0.9596], ["O", 0.3135, 0.1428, 0.8316], ["O", 0.9252, 0.2041, 0.8299], ["Zr", 0.3119, 0.2883, 0.7612], ["O", 0.6483, 0.3225, 0.9605], ["Zr", 0.9844, 0.2688, 0.8739], ["O", 0.4857, 0.9739, 0.9606], ["O", 0.3384, 0.6697, 0.6701], ["Zr", 0.5939, 0.0634, 0.877], ["O", 0.0887, 0.9139, 0.7182], ["O", 0.4162, 0.4015, 0.7224], ["O", 0.9133, 0.2658, 0.7231], ["Zr", 0.529, 0.7069, 0.8593], ["O", 0.2809, 0.1357, 0.8975], ["Zn", 0.5578, 0.1876, 0.7505], ["O", 0.8098, 0.1768, 0.901], ["O", 0.6851, 0.6014, 0.7793], ["Zr", 0.9211, 0.3818, 0.8135], ["O", 0.7968, 0.7539, 0.7341], ["Zr", 0.0334, 0.6594, 0.9313], ["Zr", 0.5146, 0.8877, 0.7003], ["Zr", 0.2849, 0.5081, 0.9267], ["O", 0.98, 0.0157, 0.6698], ["O", 0.9886, 0.8004, 0.7898], ["O", 0.4691, 0.9861, 0.669], ["Zr", 0.5033, 0.3202, 0.694], ["O", 0.1703, 0.7951, 0.9593], ["O", 0.7168, 0.252, 0.8497], ["Zn", 0.2307, 0.9462, 0.8859], ["O", 0.5948, 0.1071, 0.7871], ["O", 0.5168, 0.494, 0.9583], ["Zr", 0.5751, 0.6915, 0.7629], ["O", 0.8431, 0.6634, 0.9563], ["O", 0.8194, 0.1575, 0.959], ["O", 0.397, 0.9462, 0.8967], ["O", 0.1662, 0.0668, 0.7817], ["O", 0.0389, 0.8167, 0.9051], ["Zr", 0.1902, 0.9257, 0.8134], ["O", 0.3865, 0.5131, 0.7688], ["Zr", 0.0577, 0.1355, 0.8153], ["O", 0.9769, 0.0642, 0.8994], ["O", 0.3423, 0.1585, 0.6685], ["O", 0.3481, 0.6577, 0.9598], ["O", 0.4689, 0.0375, 0.8392], ["O", 0.8703, 0.008, 0.7231], ["O", 0.1609, 0.8119, 0.6684], ["O", 0.0006, 0.0411, 0.957], ["Zr", 0.1572, 0.1807, 0.9283], ["O", 0.1997, 0.6462, 0.9109], ["Zn", 0.1667, 0.6499, 0.8638], ["O", 0.4871, 0.4748, 0.6687], ["Zr", 0.2708, 0.9817, 0.6971], ["O", 0.8604, 0.2078, 0.6695], ["O", 0.3164, 0.8366, 0.7161], ["Zr", 0.8089, 0.0022, 0.9284], ["O", 0.1806, 0.3399, 0.6716], ["Zr", 0.1367, 0.6472, 0.7], ["O", 0.6279, 0.065, 0.7237], ["O", 0.4047, 0.4939, 0.8463], ["Zr", 0.3019, 0.5295, 0.81], ["Zr", 0.0148, 0.1914, 0.6979], ["O", 0.1074, 0.3414, 0.9102], ["O", 0.6434, 0.4988, 0.9062], ["Zr", 0.3427, 0.294, 0.8628], ["Zr", 0.836, 0.3618, 0.6974], ["O", 0.4717, 0.2721, 0.78], ["O", 0.1458, 0.2491, 0.856], ["O", 0.7222, 0.7403, 0.8421], ["O", 0.6702, 0.3334, 0.6683], ["O", 0.0056, 0.451, 0.8596], ["O", 0.9994, 0.4995, 0.6689], ["O", 0.0181, 0.9606, 0.8391], ["O", 0.9139, 0.0471, 0.7809], ["O", 0.3548, 0.3716, 0.9095], ["Zr", 0.7955, 0.308, 0.9353], ["Zr", 0.5011, 0.9085, 0.8073], ["O", 0.6622, 0.8558, 0.6708], ["O", 0.1373, 0.1839, 0.7328], ["O", 0.3271, 0.1822, 0.957], ["O", 0.7887, 0.4658, 0.8172], ["Zr", 0.4942, 0.3115, 0.9297], ["Zr", 0.7485, 0.4371, 0.8711], ["O", 0.8259, 0.6947, 0.6686], ["O", 0.4987, 0.7115, 0.8052], ["O", 0.3402, 0.6878, 0.8452]]}, "definitions": "The barrier for holes is the channel's valence edge less the insulator's, and that for electrons is the insulator's conduction edge less the channel's. By our own rule, the glass's valence edge passes over one filled level for every 20 anions, which in oxides usually puts it 0.2 to 0.7 eV under the highest, and with nitrogen can put it further. Its conduction edge passes over up to as many empty levels that are spread over fewer than ten atoms.", "run_times": ["r²SCAN and HSE06 on the channel's crystal (4 atoms): 11 s on 16 vCPUs (Intel Xeon).", "melt, quench and vibrations of the glass with PET-MAD, 6 runs (104 atoms): 1,054 to 2,416 s each on 4 vCPUs (AMD EPYC, Intel Xeon).", "r²SCAN relaxation of the glass in the DFT code, 6 runs (104 atoms): 164 to 324 s each on 16 vCPUs (AMD EPYC, Intel Xeon).", "levels of the glass in the DFT code, once with HSE06 and twice with dielectric-dependent PBE0, 6 runs (104 atoms): 260 to 695 s each on 16 vCPUs (AMD EPYC, Intel Xeon).", "melt and quench of the insulator on the channel with PET-MAD, 10 runs (284 atoms): 1,395 to 2,410 s each on 16 vCPUs (AMD EPYC).", "r²SCAN relaxation of the stack in the DFT code, 10 runs (374 atoms): 320 to 895 s each on 16 vCPUs (AMD EPYC, Intel Xeon)."]}